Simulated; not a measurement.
{"formula": "PtRhTe2", "space_group": "Amm2", "property": "optical response and colour of a metal", "method": {"name": "r²SCAN", "program": "dft", "known_error": "In our tests on 21 metals, its reflectance near 633 nm missed the measured one by 4 percentage points in the median, but by 19 to 28 in copper, TiN and AuAl₂, and in an earlier test by 38 in VN."}, "notes": ["The spectrum is that of independent particles, without local fields or spin–orbit coupling. The free electrons' damping isn't calculated, but taken as 0.1 eV. The transitions between bands are smeared by 0.1 eV, and their lifetimes, which would smooth peaks and dips, are left out.", "A reflectance is a flat surface's at normal incidence, and the colour is that of its mirror reflection in daylight. They and ε are means over polarisations. The film is free-standing and has that mean ε, and the sunlight is AM1.5G. The sphere is far smaller than the wavelength, and a value for a range is a mean over photon energy.", "The lowest plasmon is taken as the first energy at which ε₁ rises through zero with an ε₂ under 2, or under 5 if that zero is sharp. The strongest peak of energy loss can lie far higher. Over 8 eV ε₁ often grazes zero, so the plasmon can be many eV wide, and another zero could have counted. Its energy hasn't been tested against measurement."], "values": {"unscreened_plasma_energy_of_free_electrons_eV": 4.23, "least_unscreened_plasma_energy_over_polarisations_eV": 3.35, "polarisation_of_plasmon_and_onset": "along b", "lowest_plasmon_eV": 18.41, "interband_onset_eV": null, "reflectance_percent": {"450 nm": 51, "550 nm": 53, "633 nm": 54, "650 nm": 54}, "permittivity_at_633_nm": {"ε1": 2.5, "ε2": 17}, "interband_ε2": {"0.5 eV": 58, "0.75 eV": 37, "1 eV": 26, "1.25 eV": 28, "1.5 eV": 19, "2 eV": 18, "3 eV": 11, "5 eV": 6.7}, "colour_CIELAB": {"L*": 78, "a*": 1, "b*": 2, "C*": 3}, "sunlight_absorbed_by_an_opaque_piece_percent": 43, "daylight_through_a_10_nm_film_percent": 27, "width_of_hyperbolic_range_eV": 0.0, "absorption_of_a_small_sphere_in_water_um2_per_um3": {"400 to 700 nm": 18, "700 to 1350 nm": 6.0}, "mean_interband_ε2_from_800_to_2500_nm": 31}, "structure": {"cell": {"a": 5.005, "b": 4.837, "c": 7.567}, "sites": [["Pt", "2a", 0, 0, 0], ["Rh", "2b", 0.5, 0, 0.2069], ["Te", "2a", 0, 0, 0.3462], ["Te", "2b", 0.5, 0, 0.8595]], "relaxed_in": "r²SCAN", "starting_structure": "a calculated one from the Alexandria database"}, "ground_state": {"method": "r²SCAN", "program": "dft", "energy_above_hull_meV_per_atom": 151, "magnetic_order": "none"}, "notes_on_the_results": {"notes": ["The free electrons' plasma energy is 4.23 eV (3.3 along a, 5.2 along b and 3.9 along c). The plasmon is given for light polarised along b, where the crystal conducts best. That polarisation's ε₁ first rises through zero at 4.01 eV, but with an ε₂ of 5.2 that is too damped to count as a plasmon. The lowest zero that is sharp, or has little loss, is the plasmon at 18.41 eV.", "Up to 8 eV, the mean ε₂ of the transitions between bands has a local peak of 8.7 at 5.6 eV. For light polarised along b, the ε₂ of the transitions between bands is already over 1 at 0.3 eV, the lowest energy that is looked at, so no onset is given. A clear window, in which it stays under 1 just above the plasmon, is looked for only where the plasmon lies under 5 eV.", "At 633 nm, by axis, ε is 10 + 28i along a, −11 + 12i along b and 8.0 + 12i along c. Depending on the polarisation, it reflects 55% along a, 68% along b and 39% along c, a contrast of 29 points.", "The absorption of a small sphere of it in water has no strong, clear peak between 0.5 and 5 eV, but rises to 49 μm² per μm³ by 5 eV. The sphere's plasmon needs ε₁ near −3.5 and a small ε₂.", "From 1.06 eV to 5.98 eV, ε₁ is negative for one polarisation and positive for another, and that is the widest of several such stretches. But to count as hyperbolic it has to be larger in size than ε₂ in both, and no such range is 0.05 eV wide. Within that stretch it comes nearest at 1.92 eV, where ε is 11 + 26i along a, −12 + 12i along b and 7.7 + 11i along c."]}, "run_times": {"this_property": ["r²SCAN single point with independent-particle optics (4 atoms, 700 k-points, 175-point k-mesh for the optics, 72 bands, k·p interpolation between the k-points): 81 s on 4 vCPUs (Intel Xeon)."]}}